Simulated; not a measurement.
{"formula": "ReSbO2F8", "space_group": "P2_1/c", "property": "orbital make-up of the electronic states", "method": {"name": "r²SCAN+rVV10, with Löwdin's projections of the states", "program": "our DFT code", "known_error": "In our tests on 61 crystals, our DFT code and VASP agreed within 0.05 eV on a centre and 1 point on a share nine times in ten, but another choice of orbitals often changes a share by 10 to 60% of itself, and typically moves a centre by 0.1 eV, or by 0.3 for an early metal's d and 0.7 for a metal's p."}, "notes": ["Our DFT code projects the states on free atoms' orbitals, made orthogonal by Löwdin's method, and our own script averages over energy, so counts and shares are approximate.", "A shell's centre is the mean energy of the middle 80% of its filled states, over all its element's atoms, and its marks are the means around their 10% and 90% points. Its count includes its share of the bonds, so a formally empty shell has one too.", "What a shell has below the lowest energy that is counted, as in the 2s bands of N, O and F, is left out, so its count can be short.", "Energies are from the valence-band top, and states are counted down to −12 eV, or −17 for Sb 5s. A shell may have gaps between its marks, so its centre is a mean and needn't be a level. Weight in a distant band can pull a mark far out, and the centre too.", "The shares of the highest filled and the lowest empty state are means over any states that are degenerate with them. Those within 0.3 eV can differ, since a flatter band nearby can outweigh that state.", "The rest of the states lies in shells that aren't named, such as most elements' outer s, or in no orbital, as between the atoms. Most metals' empty p shells aren't projected on, so their neighbours' counts and shares take in part of that weight.", "These states are calculated without spin–orbit coupling, which would split Re 5d and Sb 5p.", "The remaining notes are on the crystal's structure and ground state.", "The gap of a halide in r²SCAN+rVV10 is typically 25 to 35% too narrow, by our tests.", "With spin–orbit coupling a gap in r²SCAN+rVV10 is usually too narrow, so it needn't be nearer the real one than the gap without."], "caution": "The crystal's structure or ground state is in some doubt; see the notes after the results.", "values": {"filled_shells": {"Re 5d": {"electrons_per_atom": 3.7, "centre_eV": -4.42, "lower_mark_eV": -5.5, "upper_mark_eV": -2.2}, "Sb 5s": {"electrons_per_atom": 0.6, "centre_eV": -7.42, "lower_mark_eV": -7.5, "upper_mark_eV": -5.8}, "Sb 5p": {"electrons_per_atom": 0.8, "centre_eV": -4.03, "lower_mark_eV": -5.7, "upper_mark_eV": -2.3}, "O 2p": {"electrons_per_atom": 4.4, "centre_eV": -1.88, "lower_mark_eV": -4.5, "upper_mark_eV": -0.1}, "F 2p": {"electrons_per_atom": 5.5, "centre_eV": -2.24, "lower_mark_eV": -5.0, "upper_mark_eV": -0.8}}, "shares_within_0.3_eV_of_the_valence_band_top_percent": {"O 2p": 86, "F 2p": 12, "the rest": 1}, "shares_within_0.3_eV_of_the_conduction_band_bottom_percent": {"Re 5d": 53, "O 2p": 29, "F 2p": 14, "the rest": 3}, "shares_of_the_highest_filled_state_percent": {"O 2p": 85, "F 2p": 14, "the rest": 1}, "shares_of_the_lowest_empty_state_percent": {"Re 5d": 51, "O 2p": 32, "F 2p": 12, "Sb 5s": 1, "the rest": 3}}, "structure": {"cell": {"a": 5.381, "b": 9.828, "c": 12.243, "beta": 98.64}, "sites": [["Re", "4e", 0.3441, 0.2387, 0.2227], ["Sb", "2a", 0, 0, 0], ["Sb", "2c", 0, 0, 0.5], ["O", "4e", 0.4121, 0.1731, 0.8395], ["O", "4e", 0.4979, 0.0926, 0.2503], ["F", "4e", 0.0236, 0.1852, 0.2352], ["F", "4e", 0.0804, 0.5805, 0.6396], ["F", "4e", 0.1101, 0.0949, 0.6413], ["F", "4e", 0.2013, 0.1603, 0.0552], ["F", "4e", 0.1912, 0.6516, 0.0509], ["F", "4e", 0.2711, 0.0729, 0.4407], ["F", "4e", 0.2829, 0.5786, 0.4551], ["F", "4e", 0.4472, 0.6784, 0.861]], "relaxed_in": "r²SCAN+rVV10", "starting_structure": "a calculated one from the Materials Project"}, "ground_state": {"method": "r²SCAN+rVV10", "program": "our DFT code", "energy_above_hull_meV_per_atom": 0, "magnetic_order": "none"}, "notes_on_the_results": {"notes": ["The remaining notes are on the crystal's structure and ground state.", "The ground state's band edges weren't searched for again with spin–orbit coupling, so its gap with that may be too wide."]}, "run_times": {"this_property": ["Our DFT code, r²SCAN+rVV10 single point with density of states (48 atoms, 45 k-points, 330-point k-mesh for the density of states): 2.6 min on 16 vCPUs (AMD EPYC)."]}}